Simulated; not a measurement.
{"formula": "AuSbO4", "space_group": "C2/c", "property": "electric field gradients and quadrupole couplings", "method": {"name": "r²SCAN", "program": "dft", "known_error": "These runs use's own PAW data, which differ from the ground state's."}, "notes": ["The gradients are for atoms at rest. Vzz is the tensor's principal value of largest size. A coupling is the size of eQVzz/h, for the isotope's tabulated quadrupole moment Q (Stone, IAEA, INDC(NDS)-0833, 2021). A site's number counts its element's sites in the structure's order.", "Spin–orbit coupling is left out, which can move the gradients at and beside Au and Sb. In our tests it moved some heavy elements' by next to nothing, and Bi's in Bi₂Se₃ by over half.", "The remaining notes are on the crystal's structure and ground state.", "In our tests on compounds of Rh, Ir, Pd, Pt or Au with oxygen or a halogen, the gap in r²SCAN was typically 30 to 50% narrower than HSE06's, which may itself be too wide."], "caution": "The crystal's structure or ground state is in some doubt; see the notes after the results.", "values": {"sites": {"Au": {"Vzz_1e21_V_per_m2": 14.5, "asymmetry": 0.32, "Vzz_axis": "at 73° to its shortest bond (to O)", "isotope": "197Au", "quadrupole_coupling_size_MHz": 191, "highest_NQR_line_MHz": 97.2}, "Sb": {"Vzz_1e21_V_per_m2": -26.3, "asymmetry": 0.26, "isotope": "121Sb", "quadrupole_coupling_size_MHz": 346, "highest_NQR_line_MHz": 102}, "O1": {"Vzz_1e21_V_per_m2": -9.7, "asymmetry": 0.67, "isotope": "17O", "quadrupole_coupling_size_MHz": 6.0, "highest_NQR_line_MHz": 1.68}, "O2": {"Vzz_1e21_V_per_m2": -13.8, "asymmetry": 0.67, "isotope": "17O", "quadrupole_coupling_size_MHz": 8.53, "highest_NQR_line_MHz": 2.38}}}, "structure": {"cell": {"a": 8.678, "b": 7.052, "c": 6.515, "beta": 93.8}, "sites": [["Au", "4c", 0.25, 0.25, 0], ["Sb", "4e", 0, 0.5138, 0.25], ["O", "8f", 0.0272, 0.3163, 0.0291], ["O", "8f", 0.2172, 0.4324, 0.7689]], "relaxed_in": "r²SCAN", "starting_structure": "a guess, made by putting other elements into another crystal's structure, and relaxing or resizing it with learned potentials"}, "ground_state": {"method": "r²SCAN", "program": "dft", "energy_above_hull_meV_per_atom": 88, "magnetic_order": "none"}, "notes_on_the_results": {"notes": ["By Löwdin's projections in the DFT code, Au's d orbitals hold 8.97 electrons, and dxy + dx²−y² − (dxz + dyz)/2 − dz² is +0.33, with z along the axis of Vzz. These counts move charge from anions to cations, so they compare only between sites with like neighbours, and to about 0.03 electron. A positive imbalance makes Vzz more positive, but uneven p orbitals, which aren't counted, often outweigh it.", "The gradient at Au is less sure than the known error says. Those of linear gold(I) were 11 to 38% too small, and those of square-planar gold(III) up to 1.9 mm/s off, most of all where the measured one is near zero.", "The remaining notes are on the crystal's structure and ground state.", "Another structure of this formula, one from Alexandria in space group Cmmm, lies 45 meV per atom below the crystal."]}, "run_times": {"this_property": ["r²SCAN single point with electric field gradients (12 atoms, 192 k-points): 11 s on 4 vCPUs (Intel Xeon).", "r²SCAN single point (12 atoms, 192 k-points): 38 s on 4 vCPUs (Intel Xeon).", "Together these used 3.3 vCPU-minutes."]}}